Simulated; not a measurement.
{"formula": "RaCdF4", "space_group": "Cmc2_1", "property": "refractive index and optical absorption", "method": {"name": "r²SCAN by independent particles, moved to HSE06's gap, without excitons, local fields, phonons or spin–orbit coupling", "program": "dft", "known_error": "In our tests on 54 crystals with direct gaps over 1.2 eV, it missed the refractive index measured below the gap by 3% on average, while Abbe numbers were about a quarter too high, and absorption near the edge was often only half the measured."}, "notes": ["The onsets rest on HSE06's gap, which is too narrow in such halides, and leave out excitons, which lower a real edge and so take back part of that error. In our tests on five, that gap lay from 1.5 eV under the measured edge of absorption to 0.3 above it.", "The remaining notes are on the crystal's structure and ground state.", "Nearly all the compounds of Ra from which the hull is built are copies of like elements' compounds, so a missing competing phase is likelier than usual.", "The gap of a halide in r²SCAN is typically 25 to 35% too narrow, by our tests."], "structure": {"cell": {"a": 4.456, "b": 15.838, "c": 6.067}, "sites": [["Ra", "4a", 0, 0.1599, 0], ["Cd", "4a", 0, 0.4151, 0.0428], ["F", "4a", 0, 0.0848, 0.5571], ["F", "4a", 0, 0.2984, 0.2521], ["F", "4a", 0, 0.3241, 0.769], ["F", "4a", 0, 0.4584, 0.4021]], "relaxed_in": "r²SCAN", "starting_structure": "a guess, made by putting other elements into another crystal's structure, with its cell estimated from like compounds, by learned potentials and a fit to DFT's volumes"}, "values": {"refractive_index_at_long_wavelengths": 1.54, "electronic_permittivity": 2.38, "refractive_index_at_589_nm": 1.55, "refractive_index_at_589_nm_by_polarisation": {"along a": 1.56, "along b": 1.55, "along c": 1.55}, "birefringence_at_long_wavelengths": 0.009, "birefringence_at_589_nm": 0.009, "abbe_number": 77, "onset_of_direct_absorption_at_1_per_μm_eV": 6.73, "onset_above_band_gap_eV": 0.9, "onset_of_direct_absorption_at_10_per_μm_eV": 7.37, "direct_absorption_at_589_nm_per_μm": 0, "efficiency_of_an_ideal_solar_cell_0.5_μm_thick_by_direct_absorption_percent": 0.0}, "ground_state": {"method": "r²SCAN", "program": "dft", "energy_above_hull_meV_per_atom": 17, "magnetic_order": "none"}, "notes_on_the_results": {"notes": ["Every transition is moved up by 1.33 eV, which makes the least direct gap 6.13 eV, as in HSE06. The band gap in HSE06 is 5.83 eV, and without phonons nothing is absorbed between the two.", "The transition across r²SCAN's least direct gap, at Γ, is weak: its Kane energy 2|p|²/m is 0.06 eV, as a mean over polarisations (0.00 along a, 0.00 along b and 0.17 along c). The first transition at that point whose mean Kane energy is 1 eV or more lies 0.60 eV higher.", "Direct absorption that is under 1 per μm, but can still matter in a thick piece, begins at the least direct gap of 6.13 eV.", "The polarisations' onsets lie close together: their spread, from where one reaches 1 per μm to where all do, is 0.03 eV.", "Up to 13 eV, the mean ε₂, smoothed by 0.1 eV, has a peak of 1.2 at 9.1 eV."]}, "run_times": {"this_property": ["HSE06 single point with band energies (12 atoms, 36 k-points, bands at 1 k-point): 22 s on 16 vCPUs (Intel Xeon).", "r²SCAN single point with independent-particle optics, 2 runs (12 atoms, 80 k-points): 59 s (1 k-point for the optics, 36 empty bands) and 11 min (53 empty bands, k·p interpolation between the k-points) on 4 vCPUs (Intel Xeon).", "Together these used 54 vCPU-minutes."]}}